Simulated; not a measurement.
{"formula": "CsScTeSe", "space_group": "R3m", "property": "orbital make-up of the electronic states", "method": {"name": "r²SCAN+rVV10, with Löwdin's projections of the states", "program": "our DFT code", "known_error": "In our tests on 61 crystals, our DFT code and VASP agreed within 0.05 eV on a centre and 1 point on a share nine times in ten, but another choice of orbitals often changes a share by 10 to 60% of itself, and typically moves a centre by 0.1 eV, or by 0.3 for an early metal's d and 0.7 for a metal's p."}, "notes": ["Our DFT code projects the states on free atoms' orbitals, made orthogonal by Löwdin's method, and our own script averages over energy, so counts and shares are approximate.", "A shell's centre is the mean energy of the middle 80% of its filled states, over all its element's atoms, and its marks are the means around their 10% and 90% points. Its count includes its share of the bonds, so a formally empty shell has one too.", "Energies are from the valence-band top, and states are counted down to −17 eV. A shell may have gaps between its marks, so its centre is a mean and needn't be a level. Weight in a distant band can pull a mark far out, and the centre too.", "The shares of the highest filled and the lowest empty state are means over any states that are degenerate with them. Those within 0.3 eV can differ, since a flatter band nearby can outweigh that state.", "The rest of the states lies in shells that aren't named, such as most elements' outer s, or in no orbital, as between the atoms. Most metals' empty p shells aren't projected on, so their neighbours' counts and shares take in part of that weight.", "The empty d shell of Cs isn't projected on, so the other atoms' shares take in part of that weight.", "The d shell of Sc is wide enough to take in part of the neighbours' states, so its weight in the filled states can be too high.", "These states are calculated without spin–orbit coupling, which would split Cs 5p, Se 4p and Te 5p.", "The remaining notes are on the crystal's structure and ground state.", "Without spin–orbit coupling, a narrow gap in r²SCAN+rVV10 of a compound of Sb, Te, Hg or Tl can be too wide as well as too narrow.", "With spin–orbit coupling a gap in r²SCAN+rVV10 is usually too narrow, so it needn't be nearer the real one than the gap without."], "structure": {"cell": {"a": 4.148, "c": 25.701}, "sites": [["Cs", "3a", 0, 0, 0], ["Sc", "3a", 0, 0, 0.1778], ["Te", "3a", 0, 0, 0.7785], ["Se", "3a", 0, 0, 0.5653]], "relaxed_in": "r²SCAN+rVV10", "starting_structure": "a calculated one from the Alexandria database"}, "values": {"filled_shells": {"Cs 5p": {"electrons_per_atom": 6.0, "centre_eV": -9.3, "lower_mark_eV": -10.0, "upper_mark_eV": -9.0}, "Sc 3d": {"electrons_per_atom": 1.6, "centre_eV": null, "lower_mark_eV": null, "upper_mark_eV": -1.0}, "Te 5s": {"electrons_per_atom": 1.8, "centre_eV": -10.41, "lower_mark_eV": -10.8, "upper_mark_eV": -8.9}, "Te 5p": {"electrons_per_atom": 4.9, "centre_eV": -1.85, "lower_mark_eV": -3.4, "upper_mark_eV": -0.8}, "Se 4p": {"electrons_per_atom": 5.0, "centre_eV": -2.54, "lower_mark_eV": -3.6, "upper_mark_eV": -1.3}}, "shares_within_0.3_eV_of_the_valence_band_top_percent": {"Te 5p": 67, "Se 4p": 21, "Sc 3d": 10, "the rest": 2}, "shares_within_0.3_eV_of_the_conduction_band_bottom_percent": {"Sc 3d": 76, "Se 4p": 3, "Te 5p": 2, "the rest": 19}, "shares_of_the_highest_filled_state_percent": {"Te 5p": 68, "Se 4p": 24, "Sc 3d": 6, "the rest": 2}, "shares_of_the_lowest_empty_state_percent": {"Sc 3d": 71, "Se 4p": 3, "Te 5p": 1, "the rest": 26}}, "ground_state": {"method": "r²SCAN+rVV10", "program": "our DFT code", "energy_above_hull_meV_per_atom": 20, "magnetic_order": "none"}, "notes_on_the_results": {"notes": ["Part of Sc 3d lies far down, among the s bands, which pull its lower mark down to −7.2 eV, and can pull its centre too, which comes out at −2.28 eV, so neither is given as a value.", "The highest energy at which Cs 5p holds most of the states is −8.90 eV, and the next band begins 4.85 eV above that."]}, "run_times": {"this_property": ["Our DFT code, r²SCAN+rVV10 single point with density of states (4 atoms, 7×7×7 k-mesh, 16×16×16 k-mesh for the density of states): 22 s on 16 vCPUs (Intel Xeon)."]}}